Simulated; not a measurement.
{"formula": "CsBaCuBr4", "space_group": "P2_1/m", "property": "band gap", "method": {"name": "HSE06, without phonons or spin–orbit coupling, but for the values that name the coupling", "program": "dft"}, "notes": ["Coordinates of k are in the reciprocal axes of the conventional cell.", "The remaining notes are on the crystal's structure and ground state.", "r²SCAN binds monovalent Cu in halides too weakly against divalent Cu and the metal, by 0.3 to 0.5 eV for each Cu atom in our tests against measurement. So it makes the real CuCl, CuBr and CuI unstable, and halides with less Cu too stable."], "structure": {"cell": {"a": 6.577, "b": 7.492, "c": 10.254, "beta": 114.02}, "sites": [["Cs", "2e", 0.2178, 0.25, 0.4272], ["Ba", "2e", 0.2815, 0.25, 0.9502], ["Cu", "2e", 0.6833, 0.25, 0.7964], ["Br", "2e", 0.8654, 0.25, 0.6383], ["Br", "2e", 0.8847, 0.25, 0.0568], ["Br", "4f", 0.4438, 0.5129, 0.7587]], "relaxed_in": "r²SCAN+rVV10", "starting_structure": "a calculated one from the Alexandria database"}, "values": {"band_gap_eV": 4.1, "gap_type": "indirect, but nearly direct", "valence_top_at": "zone-boundary point k = (0.5, 0, 0)", "conduction_bottom_at": "Γ", "least_direct_gap_eV": 4.11, "least_direct_gap_at": "Γ", "band_gap_with_spin_orbit_eV": 4.09}, "ground_state": {"method": "r²SCAN+rVV10", "program": "dft", "energy_above_hull_meV_per_atom": 8, "band_gap_eV": 2.96, "magnetic_order": "none"}, "notes_on_the_results": {"notes": ["The gap with spin–orbit coupling is HSE06's, less the 0.01 eV that the coupling takes from the gap in r²SCAN on this structure."], "on_the_method": {"known_error": "In our tests on ten ionic halides to which it gave 4 to 6 eV, HSE06 was 1.1 to 2.6 eV narrower than the measured band gap."}}, "run_times": {"this_property": ["HSE06 single point with band energies (14 atoms, 24 k-points, bands at 4 k-points): 27 s on 16 vCPUs (Intel Xeon).", "r²SCAN single point (14 atoms, 24 k-points): 17 s on 4 vCPUs (Intel Xeon).", "r²SCAN single point (14 atoms, 90 k-points): 15 s on 16 vCPUs (Intel Xeon).", "r²SCAN single point with band energies (14 atoms, 24 k-points, bands at 81 k-points): 9 s on 16 vCPUs (AMD EPYC).", "r²SCAN single point with band energies (14 atoms, 24 k-points, bands at 21 k-points): 11 s on 4 vCPUs (AMD EPYC).", "r²SCAN+SOC single point with band energies (14 atoms, 24 k-points, with a search for the band edges over many further k-points): 11 s on 16 vCPUs (AMD EPYC).", "Together these used 18 vCPU-minutes.", "Of these, the runs added for a study of the band edges with spin–orbit coupling (methods run: r²SCAN, r²SCAN+SOC) used 11 vCPU-minutes.", "A calculation may also rest on runs that weren't added for it."]}}